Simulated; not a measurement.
{"formula": "La2Pt3AuAl4", "space_group": "P-4m2", "property": "orbital make-up of the electronic states", "method": {"name": "r²SCAN, with Löwdin's projections of the states", "program": "our DFT code", "known_error": "In our tests on 61 crystals, our DFT code and VASP agreed within 0.05 eV on a centre and 1 point on a share nine times in ten, but another choice of orbitals often changes a share by 10 to 60% of itself, and typically moves a centre by 0.1 eV, or by 0.3 for an early metal's d and 0.7 for a metal's p."}, "notes": ["Our DFT code projects the states on free atoms' orbitals, made orthogonal by Löwdin's method, and our own script averages over energy, so counts and shares are approximate.", "A shell's centre is the mean energy of the middle 80% of its filled states, over all its element's atoms, and its marks are the means around their 10% and 90% points. Its count includes its share of the bonds, so a formally empty shell has one too.", "Energies are from the Fermi level, and states are counted down to −12 eV, or −17 for La 5d and Al 3p. A shell may have gaps between its marks, so its centre is a mean and needn't be a level. Weight in a distant band can pull a mark far out, and the centre too.", "Densities of states are of both spins, and are converged to about 5%, except beside narrow peaks and in dips. Those at the Fermi level are averaged over about 0.1 eV, so beside a steep edge they take in its tail.", "The rest of the states lies in shells that aren't named, such as most elements' outer s, or in no orbital, as between the atoms. Most metals' empty p shells aren't projected on, so their neighbours' counts and shares take in part of that weight.", "The d shell of La is wide enough to take in part of the neighbours' states, so its weight in the filled states and at the Fermi level can be too high.", "The f shell of La is empty in the free atom, so its count is mixed in from other states, and its weight in the filled states and at the Fermi level depends much on the projection.", "These states are calculated without spin–orbit coupling, which would split Au 5d and Pt 5d."], "structure": {"cell": {"a": 4.393, "c": 10.293}, "sites": [["La", "2g", 0, 0.5, 0.2527], ["Pt", "1a", 0, 0, 0], ["Pt", "2g", 0, 0.5, 0.6289], ["Au", "1b", 0.5, 0.5, 0], ["Al", "1c", 0.5, 0.5, 0.5], ["Al", "1d", 0, 0, 0.5], ["Al", "2g", 0, 0.5, 0.8714]], "relaxed_in": "r²SCAN", "starting_structure": "a calculated one from the Alexandria database"}, "values": {"filled_shells": {"La 5d": {"electrons_per_atom": 2.1, "centre_eV": -2.52, "lower_mark_eV": -6.5, "upper_mark_eV": -0.2}, "La 4f": {"electrons_per_atom": 0.2, "centre_eV": -2.0, "lower_mark_eV": -5.0, "upper_mark_eV": -0.1}, "Pt 5d": {"electrons_per_atom": 9.0, "centre_eV": -3.65, "lower_mark_eV": -5.0, "upper_mark_eV": -2.3}, "Au 5d": {"electrons_per_atom": 9.6, "centre_eV": -5.42, "lower_mark_eV": -6.5, "upper_mark_eV": -3.7}, "Al 3p": {"electrons_per_atom": 2.1, "centre_eV": -3.13, "lower_mark_eV": -6.6, "upper_mark_eV": -0.3}}, "states_at_the_fermi_level_per_eV_per_atom": 0.67, "mean_states_per_eV_per_atom_in_ranges_from_the_fermi_level": {"−1.5 to 0 eV": 0.51, "−0.3 to 0 eV": 0.76, "0 to 0.3 eV": 0.57, "0 to 1.5 eV": 0.45}, "shares_at_the_fermi_level_percent": {"Al 3p": 38, "La 5d": 31, "Pt 5d": 13, "La 4f": 3, "Au 5d": 2, "the rest": 14}, "states_at_the_fermi_level_per_eV_per_atom_of_its_element": {"La 5d": 1.03, "La 4f": 0.1, "Pt 5d": 0.28, "Au 5d": 0.12, "Al 3p": 0.64}}, "ground_state": {"method": "r²SCAN", "program": "our DFT code", "energy_above_hull_meV_per_atom": 15, "magnetic_order": "none"}, "notes_on_the_results": {"notes": ["Within 1.5 eV of the Fermi level the density of states, per eV and atom and averaged over about 0.1 eV, is highest (0.77) at −0.25 eV. It stays above half of that from −1.13 to +0.78 eV. Within 1.5 eV of the Fermi level it is lowest (0.24) at the lower end of that range."]}, "run_times": {"this_property": ["Our DFT code, r²SCAN single point with density of states (10 atoms, 256 k-points, 1,575-point k-mesh for the density of states): 26 s on 16 vCPUs (AMD EPYC)."]}}